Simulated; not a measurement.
{"formula": "Cs2Cu3ZrF12", "space_group": "R-3m", "property": "band gap", "method": {"name": "HSE06, without phonons or spin–orbit coupling", "program": "dft", "known_error": "In our tests on 44 magnetic insulators of 3d metals, HSE06 missed the measured gap, mostly an edge of absorption, by 0.7 eV on average, and was usually too wide."}, "notes": ["Excitations within a partly filled d shell can absorb light far below this gap.", "Coordinates of k are in the reciprocal axes of the conventional cell.", "The remaining notes are on the crystal's structure and ground state.", "r²SCAN can choose the wrong magnetic order, or give one to a crystal that really has none."], "caution": "The crystal's structure or ground state is in some doubt; see the notes after the results.", "structure": {"cell": {"a": 7.138, "c": 20.57}, "sites": [["Cs", "6c", 0, 0, 0.396], ["Cu", "9d", 0.5, 0, 0.5], ["Zr", "3a", 0, 0, 0], ["F", "18h", 0.1299, 0.8701, 0.18], ["F", "18h", 0.1357, 0.8643, 0.9457]], "relaxed_in": "r²SCAN", "starting_structure": "a measured one from the Crystallography Open Database"}, "values": {"band_gap_eV": 4.71, "gap_type": "direct", "valence_top_at": "zone-boundary point k = (0, 0, 1.5)", "conduction_bottom_at": "zone-boundary point k = (0, 0, 1.5)", "least_direct_gap_eV": 4.71, "sizes_of_the_largest_moments_within_atomic_spheres_μB": {"Cu": 0.82}}, "ground_state": {"method": "r²SCAN", "program": "dft", "energy_above_hull_meV_per_atom": 3, "band_gap_eV": 1.27, "magnetic_order": "ferrimagnetic", "kind_of_order_is_decided_in_this_method": false}, "notes_on_the_results": {"notes": ["Both edges belong to the minority spin.", "The remaining notes are on the crystal's structure and ground state.", "The magnetic order is undecided, since the lowest states are too close to rank with confidence.", "The gap depends on the order: in r²SCAN and on the same k-points, another state, with opposed spins and no net moment, has a gap that is 0.17 eV wider.", "A non-collinear magnetic order, of which none was calculated, is likely to be lower.", "In its magnetic order, a distortion shifts atoms by up to 0.02 Å, which is averaged out in the structure that is given."]}, "run_times": {"this_property": ["HSE06 single point with band energies (18 atoms, 3×3×3 k-mesh, bands at 6 k-points, spin-polarised): 83 s on 16 vCPUs (AMD EPYC)."]}}